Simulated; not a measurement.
{"formula": "Sr4Pd2Zn", "space_group": "Cm", "property": "relaxed structure and formation energy", "method": {"name": "r²SCAN", "program": "dft", "known_error": "On alloys and other crystals with few anions or none in our tests, it missed measured formation enthalpies by 0.05 eV per atom and volumes by 1.5% on average. Its competing phases and elements may have used any of our builds. Put on one zero, their energies agreed within 0.13 meV per atom in nine of ten, but about one magnetic run in fifty ended in another state."}, "notes": ["A learned potential took the relaxation's first steps, and DFT finished it. No distortion of lower symmetry was looked for, except any that an order of spins or orbitals brings, so the crystal may be unstable against one.", "The hull is built from a list of measured and predicted phases of these elements, in the same method. Most of those were relaxed by a learned potential and then loosely by DFT, which in a few left the potential's cell as it was.", "In our tests the cohesive energies of 22 transition metals missed by 0.4 eV per atom on average, and a compound carries its elements' errors in proportion.", "The states at the Fermi level are averaged over about 0.1 eV.", "A label such as Sr1 counts that element's sites, in the structure's order.", "The formation energy is relative to fcc Sr (ferromagnetic in r²SCAN, unlike the real metal; the moments lower that metal by about 8 meV per Sr atom), fcc Pd (ferromagnetic in r²SCAN, unlike the real metal; the moments lower that metal by about 10 meV per Pd atom) and hcp Zn.", "Our list of phases has no other structure of this formula, so none was compared."], "values": {"formation_energy_eV_per_atom": -0.416, "energy_above_hull_meV_per_atom": 45, "cohesive_energy_eV_per_atom": 2.82, "band_gap_eV": 0.0, "states_at_fermi_level_per_eV_per_atom": 0.46, "unenhanced_sommerfeld_coefficient_mJ_per_K2_per_mol_of_atoms": 1.09, "density_g_per_cm3": 4.56, "volume_Å3_per_atom": 32.69, "magnetic_order": "none", "dimensions_of_bonding": 3, "is_polar": true, "nearest_neighbours_Å": {"Pd–Zn": 2.63, "Pd–Pd": 2.89, "Sr–Pd": 3.07, "Sr–Zn": 3.15}, "neighbours": {"Sr1": "2 Zn at 3.15 and 3.29 Å, 3 Pd (2 at 3.19 and 1 at 3.22 Å) and 2 Sr at 3.94 Å", "Sr2": "2 Zn at 3.17 and 3.42 Å, 3 Pd (2 at 3.17 and 1 at 3.30 Å) and 8 Sr at 3.93 to 4.28 Å", "Sr3": "4 Pd (1 at 3.15, 1 at 3.23 and 2 at 3.29 Å), 1 Zn at 3.48 Å and 2 Sr at 3.84 Å", "Sr4": "4 Pd (1 at 3.16, 2 at 3.28 and 1 at 3.41 Å), 1 Zn at 3.56 Å and 8 Sr at 3.78 to 4.31 Å", "Sr5": "4 Pd at 3.14 to 3.43 Å, 2 Zn at 3.30 and 3.35 Å and 8 Sr at 3.84 to 4.28 Å", "Sr6": "3 Pd (1 at 3.07, 1 at 3.10 and 1 at 3.14 Å), 2 Zn at 3.22 and 3.33 Å and 7 Sr at 3.78 to 4.28 Å", "Pd1": "7 Sr at 3.07 to 3.41 Å", "Pd2": "2 Pd at 2.89 Å and 7 Sr at 3.14 to 3.30 Å", "Pd3": "1 Zn at 2.63 Å, 1 Pd at 2.89 Å and 7 Sr at 3.10 to 3.43 Å", "Zn1": "7 Sr at 3.22 to 3.48 Å", "Zn2": "2 Pd at 2.63 Å (114° apart) and 7 Sr at 3.15 to 3.56 Å"}, "lowest_mixture_of_other_formulas": [{"formula": "Sr2PdZn", "space_group": "Amm2", "share_of_atoms": 0.571, "formation_energy_eV_per_atom": -0.461, "structure_is_from": "our own calculations"}, {"formula": "Sr7Pd3", "space_group": "Pnma", "share_of_atoms": 0.286, "formation_energy_eV_per_atom": -0.425, "structure_is_by_analogy": true}, {"formula": "Sr3Pd2", "space_group": "R-3", "share_of_atoms": 0.143, "formation_energy_eV_per_atom": -0.538, "structure_is_by_analogy": true}], "energy_above_that_mixture_meV_per_atom": 45}, "structure": {"cell": {"a": 12.387, "b": 9.231, "c": 8.471, "beta": 109.11}, "sites": [["Sr", "2a", 0, 0, 0], ["Sr", "2a", 0.0071, 0, 0.5087], ["Sr", "2a", 0.4854, 0, 0.9923], ["Sr", "2a", 0.4972, 0, 0.5067], ["Sr", "4b", 0.2169, 0.239, 0.8607], ["Sr", "4b", 0.236, 0.2397, 0.3655], ["Pd", "2a", 0.2751, 0, 0.139], ["Pd", "2a", 0.2886, 0, 0.6436], ["Pd", "4b", 0.424, 0.2616, 0.7127], ["Zn", "2a", 0.7829, 0, 0.1426], ["Zn", "2a", 0.8016, 0, 0.6534]], "relaxed_in": "r²SCAN", "before_relaxation": {"source": "a calculated one from the Alexandria database", "space_group": "Cm", "cell": {"a": 12.476, "b": 9.324, "c": 8.442, "beta": 109.13}, "sites": [["Sr", "2a", 0, 0, 0], ["Sr", "2a", 0.0044, 0, 0.5077], ["Sr", "2a", 0.4841, 0, 0.9906], ["Sr", "2a", 0.4937, 0, 0.5049], ["Sr", "4b", 0.2146, 0.2381, 0.8582], ["Sr", "4b", 0.2319, 0.2388, 0.3656], ["Pd", "2a", 0.2752, 0, 0.1394], ["Pd", "2a", 0.2836, 0, 0.6414], ["Pd", "4b", 0.4249, 0.2614, 0.714], ["Zn", "2a", 0.7791, 0, 0.14], ["Zn", "2a", 0.7981, 0, 0.6525]]}}, "notes_on_the_results": {"notes": ["No lower state came from starting with parallel spins."]}, "run_times": {"relaxation_and_ground_state": ["The learned potential PET-MAD, first guess at the structure, which DFT may not use (14 atoms): 11 s on 4 vCPUs (AMD EPYC).", "r²SCAN single point, 2 runs (14 atoms): 20 s (72 k-points, light settings) and 51 s (24 k-points, spin-polarised) on 4 vCPUs (AMD EPYC).", "r²SCAN single point, 3 runs (14 atoms): from 17 s to 27 s (both of those: 72 k-points, spin-polarised, light settings) on 16 vCPUs (AMD EPYC), summing to 63 s.", "r²SCAN relaxation (14 atoms, 105 k-points, 5 steps): 24 s on 16 vCPUs (AMD EPYC).", "r²SCAN single point with band energies (14 atoms, 100 k-points, bands at 166 k-points): 32 s on 16 vCPUs (AMD EPYC).", "Together these used 37 vCPU-minutes."]}}